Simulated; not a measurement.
{"material": "amorphous SiO₂/largely crystalline HfO₂ with an oxide layer of 75% Ho and 25% Ge", "family": "dipole layers between amorphous silica and largely crystalline hafnia", "design": {"dopant": "Ho", "codopant": "Ge", "share": 25}, "added_cations_1e14_per_cm2": {"Ge": 1.81, "Ho": 5.44}, "method": "Learned potentials made this structure. NEP89 quenched the two films, and PET-MAD relaxed them, and then, with every mass set to 25 u, melted the middle of the stack at 5000 K, held it at 3200 K for 4.5 ps, cooled it to 1400 K in 9 ps and then to 100 K, and relaxed it. r²SCAN in our DFT code at 500 eV (PAW, Γ point, dipole correction) then relaxed it for up to 12 steps, towards 0.12 eV/Å. Atoms tagged 0 stayed where the potentials put them, and those tagged 2 moved as one body. The undoped stacks' and crystalline oxides' values were calculated beforehand in our DFT code, with the same PAW files. A threshold shift is the vacuum step of a blank, which is the same stack with a layer of HfO₂, less this stack's. The learned potential is poor for open 4f shells, so it melted Y in place of Ho, and only the DFT relaxation tells the two apart. There Ho is trivalent, with its 4f electrons held in the core, so their levels are left out of the gap.", "check_against_measurements": "This method missed its check: for six elements, differences between mean shifts were 0.32 V off, where 0.25 was allowed and predicting no change gives 0.44. That supports a large change's direction, and not its size. The other quantities are unchecked. No measured shift was compared for Ge. No measured shift was compared for Ho.", "limits": "There is no silicon channel, gate metal or fixed charge, and the layer was put at the interface by hand. The potentials have no explicit long-range electrostatics. PET-MAD's energies favour large dipoles more than r²SCAN's do, so it probably exaggerates differences between layers. The slab's free faces can set its gap. The melt's height is fixed by an assumed volume for each oxide, which the added thickness mostly repeats.", "note": "This is one small glass. Its step scatters from glass to glass by 0.6 to 1.2 V, depending on the layer, so only the mean of many is a prediction. A state's shares are as our DFT code divides it among the atoms, and another division would give other shares.", "caution": "Some of these results are doubtful; see the notes after them.", "zero_of_the_shifts": "The blank only adds HfO₂ to HfO₂, which should shift nothing, yet its vacuum step lies 0.26 ± 0.05 V from that of the stack with no layer, for an unknown cause. So the zero of these shifts is unsure by about that much, and those from the blank were mostly more negative than the measured ones.", "threshold_shift_of_all_cells_V": {"mean": -0.332, "standard_error": 0.077, "cells": 127, "mean_from_the_stack_with_no_layer": -0.067}, "left_out_of_the_mean_because": "the gap was under 0.2 eV", "r2SCAN": {"vacuum_step_hafnia_less_silica_eV": -1.205, "slab_gap_eV": 0.016, "highest_filled_state_shares": {"O": 0.96, "Si": 0.0, "Hf": 0.04, "Ho": 0.0, "Ge": 0.0}, "lowest_empty_state_shares": {"O": 0.96, "Si": 0.0, "Hf": 0.03, "Ho": 0.01, "Ge": 0.0}, "threshold_shift_V": -0.62, "largest_force_left_eV_per_angstrom": 0.106, "dopants": {"Ge": {"effective_coordination_number": 3.0, "oxygen_bond_angstrom": 1.853, "share_of_its_oxygens_on_Si": 0.33, "share_of_its_oxygens_on_Hf": 0.83}, "Ho": {"effective_coordination_number": 5.05, "oxygen_bond_angstrom": 2.254, "share_of_its_oxygens_on_Si": 0.46, "share_of_its_oxygens_on_Hf": 0.62}}, "Si_O_Si_bridges": 39, "oxygens_on_one_Si": 18, "O_O_bonds": 0}, "structure_from_the_learned_potentials": {"cell_angstrom": [10.5, 10.5, 29.0], "elements": "O Si O O O O O O Si Si O O O Si O O O Si O O Si O O O Si Si O Si Si Si Si O O O O O O Si Si O Si O Si O O O O O Si Si O O O Si O O O Si O O Si O Si O O Si Si O O O O O Hf O O O Hf O O O O O O O O O Hf O Hf O O O O O O O Hf O O O O O Hf O Hf O O O Hf O Hf Hf Hf O O O Hf O Hf Hf O O O Hf Hf O Hf O Hf O O Hf O O O Hf O Hf Hf Hf O Hf O O O Ho O Ge Ho O O O Ho Ho Ge O O O Ho O Ho O O O O", "tags": "110000110001111101010001101100011000100010010101110001001001010101101000212111222211222212122122111221111212222212121111211221222122111112122111111111111111111111111", "positions_angstrom": [[0.202, 4.145, 12.173], [0.786, 1.272, 9.283], [7.84, 9.416, 5.636], [8.157, 5.403, 7.425], [1.144, 0.239, 5.882], [3.814, 4.537, 5.623], [5.977, 8.74, 10.3], [6.384, 0.804, 9.748], [5.002, 1.686, 6.158], [2.759, 5.348, 6.586], [5.724, 2.92, 5.412], [7.974, 7.759, 11.494], [1.591, 0.25, 10.286], [2.819, 9.677, 10.539], [4.506, 5.951, 15.82], [6.639, 9.772, 12.664], [7.448, 3.324, 8.933], [0.267, 4.275, 10.597], [1.737, 1.59, 8.005], [1.883, 10.455, 13.969], [8.158, 5.497, 5.797], [0.932, 2.723, 5.684], [3.029, 6.828, 6.004], [9.363, 4.774, 9.855], [0.676, 7.3, 10.741], [9.995, 9.21, 8.688], [10.098, 8.262, 9.995], [0.895, 10.419, 15.215], [6.322, 9.556, 6.202], [4.019, 7.942, 6.62], [8.679, 4.283, 8.475], [5.081, 5.775, 10.014], [1.116, 5.747, 10.332], [1.177, 5.092, 6.484], [6.14, 9.698, 7.82], [0.122, 8.522, 5.64], [3.641, 9.631, 11.887], [4.744, 5.787, 8.482], [5.435, 4.437, 5.867], [9.903, 0.354, 8.738], [3.891, 4.485, 16.234], [5.652, 0.36, 5.541], [0.051, 3.935, 6.262], [1.408, 0.954, 16.362], [9.838, 3.474, 7.657], [5.209, 2.958, 10.304], [8.956, 8.503, 7.676], [2.129, 8.085, 10.627], [8.866, 7.169, 12.686], [6.14, 2.301, 9.141], [4.578, 7.365, 8.056], [5.369, 8.294, 5.788], [9.338, 4.465, 5.308], [6.506, 8.422, 11.79], [8.583, 6.984, 5.397], [2.973, 9.179, 6.529], [0.56, 2.748, 9.983], [1.333, 9.26, 6.486], [5.412, 1.902, 7.703], [3.592, 4.243, 12.024], [9.041, 8.372, 6.054], [10.448, 7.097, 12.219], [1.845, 1.586, 6.385], [4.202, 0.524, 17.896], [5.596, 4.886, 7.429], [4.822, 3.239, 11.878], [5.578, 9.938, 9.316], [3.397, 1.702, 5.975], [9.807, 10.118, 14.876], [3.217, 5.222, 8.168], [0.969, 8.95, 8.043], [6.674, 5.241, 5.168], [6.452, 7.818, 23.406], [3.663, 9.314, 15.975], [10.408, 6.079, 23.779], [7.774, 9.553, 16.4], [9.622, 8.109, 15.847], [5.53, 8.028, 17.936], [2.35, 9.575, 23.826], [5.155, 9.567, 23.775], [2.668, 4.32, 22.002], [10.449, 4.331, 21.816], [4.175, 9.663, 20.215], [9.002, 4.242, 17.772], [2.35, 6.07, 23.82], [7.924, 0.821, 22.015], [6.45, 0.818, 23.402], [7.596, 9.572, 23.832], [7.609, 10.199, 14.404], [10.455, 0.822, 21.819], [2.714, 8.118, 18.278], [10.4, 2.582, 23.77], [2.674, 0.82, 22.011], [3.99, 4.232, 17.813], [5.205, 7.812, 21.817], [7.927, 7.825, 22.021], [5.579, 9.658, 16.794], [6.359, 2.766, 19.505], [6.57, 10.47, 18.602], [5.198, 4.317, 21.809], [2.344, 2.574, 23.821], [5.932, 8.681, 14.978], [2.4, 10.155, 17.612], [1.321, 10.302, 19.241], [4.854, 4.252, 19.59], [10.457, 7.836, 21.826], [8.3, 5.677, 13.109], [7.921, 4.326, 22.009], [3.788, 6.069, 22.292], [7.591, 2.572, 23.821], [9.039, 6.075, 22.305], [1.201, 4.324, 23.399], [0.75, 4.217, 17.4], [5.204, 0.814, 21.814], [9.475, 0.979, 18.102], [5.153, 6.063, 23.771], [4.318, 7.833, 19.428], [9.199, 9.529, 20.197], [0.136, 1.376, 19.623], [8.457, 9.901, 18.403], [5.149, 2.57, 23.768], [1.075, 2.869, 18.767], [7.136, 4.116, 15.355], [1.206, 7.825, 23.409], [1.201, 0.824, 23.404], [2.249, 4.66, 15.942], [3.79, 9.571, 22.298], [7.596, 6.068, 23.83], [9.034, 2.575, 22.296], [8.522, 8.1, 13.974], [10.406, 9.583, 23.79], [3.785, 2.571, 22.291], [3.87, 2.504, 20.193], [7.81, 1.618, 13.925], [9.522, 8.223, 17.847], [6.101, 2.556, 14.44], [0.405, 6.787, 15.166], [6.446, 4.319, 23.397], [5.186, 1.034, 19.662], [9.043, 9.575, 22.31], [2.675, 7.823, 22.014], [8.089, 4.318, 19.599], [9.08, 2.622, 20.255], [3.862, 6.018, 20.175], [2.7, 6.572, 13.654], [0.148, 7.505, 19.531], [0.884, 5.932, 18.166], [8.58, 4.733, 16.105], [6.328, 6.615, 14.731], [5.635, 7.274, 12.573], [5.809, 0.701, 15.237], [10.149, 4.178, 15.53], [3.788, 6.402, 11.716], [2.553, 7.291, 15.857], [8.024, 4.024, 12.27], [6.155, 3.969, 12.688], [6.468, 5.356, 19.282], [3.924, 9.974, 9.342], [4.048, 10.326, 13.85], [9.131, 5.97, 20.18], [1.092, 5.137, 13.924], [8.221, 6.451, 16.024], [4.785, 1.917, 12.864], [1.079, 9.02, 16.189], [4.472, 3.296, 15.353]]}, "structure_after_r2SCAN": {"cell_angstrom": [10.5, 10.5, 29.0], "elements": "O Si O O O O O O Si Si O O O Si O O O Si O O Si O O O Si Si O Si Si Si Si O O O O O O Si Si O Si O Si O O O O O Si Si O O O Si O O O Si O O Si O Si O O Si Si O O O O O Hf O O O Hf O O O O O O O O O Hf O Hf O O O O O O O Hf O O O O O Hf O Hf O O O Hf O Hf Hf Hf O O O Hf O Hf Hf O O O Hf Hf O Hf O Hf O O Hf O O O Hf O Hf Hf Hf O Hf O O O Ho O Ge Ho O O O Ho Ho Ge O O O Ho O Ho O O O O", "tags": "110000110001111101010001101100011000100010010101110001001001010101101000212111222211222212122122111221111212222212121111211221222122111112122111111111111111111111111", "positions_angstrom": [[0.27, 4.226, 12.106], [0.78, 1.27, 9.27], [7.84, 9.416, 5.636], [8.157, 5.403, 7.425], [1.144, 0.239, 5.882], [3.814, 4.537, 5.623], [5.94, 8.763, 10.269], [6.35, 0.847, 9.766], [5.002, 1.686, 6.158], [2.759, 5.348, 6.586], [5.724, 2.92, 5.412], [8.051, 7.824, 11.364], [1.587, 0.247, 10.283], [2.825, 9.689, 10.482], [4.662, 6.136, 15.594], [6.757, 9.901, 12.509], [7.448, 3.324, 8.933], [0.312, 4.292, 10.527], [1.737, 1.59, 8.005], [1.982, 10.909, 13.75], [8.158, 5.497, 5.797], [0.932, 2.723, 5.684], [3.029, 6.828, 6.004], [9.367, 4.785, 9.852], [0.758, 7.284, 10.625], [9.995, 9.21, 8.688], [10.144, 8.257, 9.977], [0.99, 10.714, 14.979], [6.322, 9.556, 6.202], [4.019, 7.942, 6.62], [8.679, 4.283, 8.475], [5.133, 5.799, 10.003], [1.138, 5.746, 10.181], [1.177, 5.092, 6.484], [6.14, 9.698, 7.82], [0.122, 8.522, 5.64], [3.651, 9.599, 11.841], [4.744, 5.787, 8.482], [5.435, 4.437, 5.867], [9.903, 0.354, 8.738], [4.027, 4.693, 16.043], [5.652, 0.36, 5.541], [0.051, 3.935, 6.262], [1.475, 1.205, 16.175], [9.838, 3.474, 7.657], [5.166, 3.055, 10.235], [8.956, 8.503, 7.676], [2.203, 8.078, 10.518], [8.979, 7.252, 12.544], [6.12, 2.339, 9.126], [4.578, 7.365, 8.056], [5.369, 8.294, 5.788], [9.338, 4.465, 5.308], [6.608, 8.511, 11.705], [8.583, 6.984, 5.397], [2.973, 9.179, 6.529], [0.562, 2.747, 9.969], [1.333, 9.26, 6.486], [5.412, 1.902, 7.703], [3.645, 4.492, 12.021], [9.041, 8.372, 6.054], [10.566, 7.096, 12.127], [1.845, 1.586, 6.385], [4.316, 0.746, 17.622], [5.596, 4.886, 7.429], [4.854, 3.466, 11.792], [5.567, 9.986, 9.29], [3.397, 1.702, 5.975], [9.931, 10.367, 14.621], [3.217, 5.222, 8.168], [0.969, 8.95, 8.043], [6.674, 5.241, 5.168], [6.61, 8.096, 23.132], [3.854, 9.527, 15.639], [10.566, 6.358, 23.505], [7.937, 9.763, 16.153], [9.823, 8.279, 15.611], [5.669, 8.287, 17.736], [2.508, 9.854, 23.552], [5.313, 9.845, 23.501], [2.827, 4.598, 21.728], [10.607, 4.609, 21.542], [4.302, 9.945, 19.94], [9.213, 4.443, 17.553], [2.509, 6.348, 23.546], [8.083, 1.099, 21.741], [6.609, 1.097, 23.128], [7.755, 9.85, 23.558], [7.791, 10.419, 14.162], [10.614, 1.1, 21.545], [2.827, 8.347, 17.994], [10.559, 2.861, 23.496], [2.832, 1.099, 21.737], [4.068, 4.496, 17.629], [5.364, 8.091, 21.543], [8.085, 8.103, 21.747], [5.726, 9.902, 16.572], [6.536, 3.034, 19.256], [6.714, 10.749, 18.328], [5.356, 4.595, 21.535], [2.503, 2.853, 23.547], [6.235, 8.769, 14.909], [2.524, 10.363, 17.352], [1.446, 10.468, 18.971], [5.025, 4.53, 19.347], [10.615, 8.115, 21.552], [8.385, 5.799, 13.02], [8.079, 4.605, 21.735], [3.947, 6.348, 22.018], [7.75, 2.85, 23.547], [9.197, 6.353, 22.031], [1.359, 4.602, 23.125], [0.939, 4.418, 17.219], [5.362, 1.092, 21.54], [9.588, 1.178, 17.818], [5.312, 6.341, 23.497], [4.431, 8.105, 19.18], [9.376, 9.836, 19.93], [0.25, 1.549, 19.361], [8.586, 10.1, 18.149], [5.308, 2.848, 23.494], [1.24, 3.024, 18.542], [7.297, 4.307, 15.196], [1.365, 8.103, 23.135], [1.36, 1.102, 23.13], [2.404, 4.87, 15.716], [3.948, 9.849, 22.024], [7.755, 6.346, 23.556], [9.192, 2.854, 22.022], [8.722, 8.274, 13.778], [10.565, 9.861, 23.516], [3.943, 2.849, 22.017], [4.039, 2.778, 19.923], [7.942, 1.85, 13.701], [9.748, 8.479, 17.598], [6.227, 2.753, 14.28], [0.611, 6.936, 15.037], [6.605, 4.598, 23.123], [5.312, 1.29, 19.39], [9.201, 9.854, 22.036], [2.833, 8.101, 21.74], [8.246, 4.568, 19.343], [9.256, 2.871, 19.982], [4.033, 6.283, 19.916], [2.797, 6.804, 13.49], [0.391, 7.796, 19.265], [1.047, 6.106, 18.05], [8.785, 4.908, 15.887], [6.529, 6.665, 14.586], [5.765, 7.397, 12.56], [5.96, 0.842, 14.974], [10.34, 4.354, 15.307], [3.929, 6.653, 11.631], [2.738, 7.489, 15.592], [8.163, 4.102, 12.164], [6.224, 4.132, 12.574], [6.65, 5.608, 18.938], [3.919, 10.025, 9.304], [4.096, 10.652, 13.615], [9.31, 6.238, 19.917], [1.266, 5.275, 13.742], [8.432, 6.63, 15.833], [4.808, 2.123, 12.762], [1.27, 9.274, 15.846], [4.637, 3.449, 15.262]]}, "notes_on_the_results": {"known_limit": "Where our DFT code holds a lanthanide's 4f shell in the core, it uses pslibrary's PAW files with an added f projector. That projector was set by agreement with VASP, so a repeat in VASP isn't wholly independent. "}, "run_times": ["melt and quench of 2 cells with the learned potential PET-MAD, 64 runs (165 atoms): 2,125 to 6,753 s each on 4 vCPUs (AMD EPYC, Intel Xeon).", "r²SCAN relaxation in our DFT code, 128 runs (165 atoms): 125 to 867 s each on 16 vCPUs (AMD EPYC, Intel Xeon).", "HSE06 single point in our DFT code, 4 runs (165 atoms): 452 to 1,089 s each on 16 vCPUs (AMD EPYC, Intel Xeon)."]}